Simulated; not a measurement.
{"formula": "HfV4Ru5", "space_group": "P4/mmm", "property": "orbital make-up of the electronic states", "method": {"name": "r²SCAN, with Löwdin's projections of the states", "program": "our DFT code", "known_error": "In our tests on 61 crystals, our DFT code and VASP agreed within 0.05 eV on a centre and 1 point on a share nine times in ten, but another choice of orbitals often changes a share by 10 to 60% of itself, and typically moves a centre by 0.1 eV, or by 0.3 for an early metal's d and 0.7 for a metal's p."}, "notes": ["Our DFT code projects the states on free atoms' orbitals, made orthogonal by Löwdin's method, and our own script averages over energy, so counts and shares are approximate.", "A shell's centre is the mean energy of the middle 80% of its filled states, over all its element's atoms, and its marks are the means around their 10% and 90% points. Its count includes its share of the bonds, so a formally empty shell has one too.", "Energies are from the Fermi level, and states are counted down to −12 eV, or −17 for Hf 5d and V 3d. A shell may have gaps between its marks, so its centre is a mean and needn't be a level. Weight in a distant band can pull a mark far out, and the centre too.", "Densities of states are of both spins, and are converged to about 5%, except beside narrow peaks and in dips. Those at the Fermi level are averaged over about 0.1 eV, so beside a steep edge they take in its tail.", "The rest of the states lies in shells that aren't named, such as most elements' outer s, or in no orbital, as between the atoms. Most metals' empty p shells aren't projected on, so their neighbours' counts and shares take in part of that weight.", "These states are calculated without spin–orbit coupling, which would split Hf 5d.", "The remaining notes are on the crystal's structure and ground state.", "r²SCAN can give a metal moments that are too large, or that the real one lacks, and can choose the wrong order."], "caution": "The crystal's structure or ground state is in some doubt; see the notes after the results.", "structure": {"cell": {"a": 2.979, "c": 15.917}, "sites": [["Hf", "1a", 0, 0, 0], ["V", "2g", 0, 0, 0.2117], ["V", "2g", 0, 0, 0.4044], ["Ru", "1d", 0.5, 0.5, 0.5], ["Ru", "2h", 0.5, 0.5, 0.127], ["Ru", "2h", 0.5, 0.5, 0.3124]], "relaxed_in": "r²SCAN", "starting_structure": "a calculated one from the Alexandria database"}, "values": {"filled_shells": {"Hf 5d": {"electrons_per_atom": 3.0, "centre_eV": -2.38, "lower_mark_eV": -4.7, "upper_mark_eV": -0.3}, "V 3d": {"electrons_per_atom": 3.8, "centre_eV": -2.85, "lower_mark_eV": -5.0, "upper_mark_eV": -0.4}, "Ru 4d": {"electrons_per_atom": 7.3, "centre_eV": -3.39, "lower_mark_eV": -5.1, "upper_mark_eV": -1.5}}, "states_at_the_fermi_level_per_eV_per_atom": 0.92, "mean_states_per_eV_per_atom_in_ranges_from_the_fermi_level": {"−1.5 to 0 eV": 0.57, "−0.3 to 0 eV": 0.88, "0 to 0.3 eV": 1.17, "0 to 1.5 eV": 1.63}, "shares_at_the_fermi_level_percent": {"V 3d": 54, "Ru 4d": 30, "Hf 5d": 8, "the rest": 8}, "states_at_the_fermi_level_per_eV_per_atom_of_its_element": {"Hf 5d": 0.74, "V 3d": 1.24, "Ru 4d": 0.54}}, "ground_state": {"method": "r²SCAN", "program": "our DFT code", "energy_above_hull_meV_per_atom": 68, "magnetic_order": "antiferromagnetic", "kind_of_order_is_decided_in_this_method": false}, "notes_on_the_results": {"notes": ["Within 1.5 eV of the Fermi level the density of states, per eV and atom and averaged over about 0.1 eV, is highest (2.05) at +0.70 eV. Within 1.5 eV of the Fermi level it is lowest (0.31) at −0.75 eV.", "The remaining notes are on the crystal's structure and ground state.", "The magnetic order is undecided, since the lowest states are too close to rank with confidence."]}, "run_times": {"this_property": ["Our DFT code, r²SCAN single point with density of states (20 atoms, 432 k-points, 1,452-point k-mesh for the density of states, spin-polarised): 1.8 min on 16 vCPUs (AMD EPYC)."]}}